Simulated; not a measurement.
{"formula": "AuSe3", "space_group": "Pnma", "property": "optical response and colour of a metal", "method": {"name": "r²SCAN+rVV10", "program": "dft", "known_error": "In our tests on 21 metals, its reflectance near 633 nm missed the measured one by 4 percentage points in the median, but by 19 to 28 in copper, TiN and AuAl₂, and in an earlier test by 38 in VN."}, "notes": ["The spectrum is that of independent particles, without local fields or spin–orbit coupling. The free electrons' damping isn't calculated, but taken as 0.1 eV. The transitions between bands are smeared by 0.1 eV, and their lifetimes, which would smooth peaks and dips, are left out.", "A reflectance is a flat surface's at normal incidence, and the colour is that of its mirror reflection in daylight. They and ε are means over polarisations. The film is free-standing and has that mean ε, and the sunlight is AM1.5G. The sphere is far smaller than the wavelength, and a value for a range is a mean over photon energy.", "r²SCAN+rVV10 puts the filled d bands of Au too high, so any transitions from them begin too low, in a true metal by some tenths of an eV. Local fields would change ε most for light polarised perpendicular to its layers.", "The lowest plasmon is taken as the first energy at which ε₁ rises through zero with an ε₂ under 2, or under 5 if that zero is sharp. The strongest peak of energy loss can lie far higher. Over 8 eV ε₁ often grazes zero, so the plasmon can be many eV wide, and another zero could have counted. Its energy hasn't been tested against measurement."], "values": {"unscreened_plasma_energy_of_free_electrons_eV": 2.22, "least_unscreened_plasma_energy_over_polarisations_eV": 1.09, "polarisation_of_plasmon_and_onset": "along b", "lowest_plasmon_eV": 16.4, "interband_onset_eV": null, "reflectance_percent": {"450 nm": 35, "550 nm": 33, "633 nm": 36, "650 nm": 35}, "permittivity_at_633_nm": {"ε1": 5.2, "ε2": 8.9}, "interband_ε2": {"0.5 eV": 16, "0.75 eV": 8.7, "1 eV": 5.7, "1.25 eV": 5.9, "1.5 eV": 9.3, "2 eV": 8.5, "3 eV": 8.6, "5 eV": 7.6}, "colour_CIELAB": {"L*": 65, "a*": 4, "b*": -2, "C*": 4}, "sunlight_absorbed_by_an_opaque_piece_percent": 66, "daylight_through_a_10_nm_film_percent": 48, "width_of_hyperbolic_range_eV": 0.04, "absorption_of_a_small_sphere_in_water_um2_per_um3": {"400 to 700 nm": 13, "700 to 1350 nm": 4.8}, "mean_interband_ε2_from_800_to_2500_nm": 8.0}, "structure": {"cell": {"a": 7.456, "b": 7.073, "c": 8.184}, "sites": [["Au", "4c", 0.0806, 0.25, 0.2602], ["Se", "4c", 0.1576, 0.25, 0.8582], ["Se", "8d", 0.171, 0.519, 0.6808]], "relaxed_in": "r²SCAN+rVV10", "starting_structure": "a calculated one from the Alexandria database"}, "ground_state": {"method": "r²SCAN+rVV10", "program": "dft", "energy_above_hull_meV_per_atom": 127, "magnetic_order": "none"}, "notes_on_the_results": {"notes": ["The free electrons' plasma energy is 2.22 eV (2.0 along a, 3.1 along b and 1.1 along c). The plasmon is given for light polarised along b, where the crystal conducts best. That polarisation's ε₁ first rises through zero at 1.03 eV, but with an ε₂ of 12 that is too damped to count as a plasmon. The lowest zero that is sharp, or has little loss, is the plasmon at 16.40 eV.", "Up to 8 eV, the mean ε₂ of the transitions between bands has local peaks of 10 at 1.7 eV, 10 at 2.7 eV and 7.5 at 5.0 eV. For light polarised along b, the ε₂ of the transitions between bands is already over 1 at 0.3 eV, the lowest energy that is looked at, so no onset is given. A clear window, in which it stays under 1 just above the plasmon, is looked for only where the plasmon lies under 5 eV.", "At 633 nm, by axis, ε is 9.8 + 4.7i along a, −1.1 + 18i along b and 6.7 + 3.6i along c. Depending on the polarisation, it reflects 30% along a, 53% along b and 23% along c, a contrast of 30 points.", "Between 0.5 and 5 eV, a small sphere of it in water absorbs with its most prominent peak at 0.77 eV, where its cross-section for each volume is 11 μm² per μm³ and ε is −2.9 + 3.1i for the polarisation that absorbs most. By 5 eV that cross-section has risen further, to 39. The sphere's plasmon needs ε₁ near −3.5 and a small ε₂.", "From 4.98 eV to 6.86 eV, ε₁ is negative for one polarisation and positive for another, and that is the widest of several such stretches. But to count as hyperbolic it has to be larger in size than ε₂ in both, and no such range is 0.05 eV wide. Within that stretch it comes nearest at 6.04 eV, where ε is 3.6 + 9.7i along a, −3.7 + 5.5i along b and 3.7 + 5.1i along c."]}, "run_times": {"this_property": ["r²SCAN+rVV10 single point with independent-particle optics (16 atoms, 150 k-points, 75-point k-mesh for the optics, 254 bands, k·p interpolation between the k-points): 79 s on 16 vCPUs (Intel Xeon)."]}}